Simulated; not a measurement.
{"formula": "Sr2AuO2F", "space_group": "R-3m", "property": "band gap under pressure", "method": {"name": "r²SCAN, from cells of slightly less and more volume with the shape and atoms relaxed, at 0 K", "program": "dft", "known_error": "In our tests of r²SCAN on nine mostly stiff crystals without moments, the gap's dE/d ln V was on average 1.0 eV from the measured one and its dE/dP 7 meV per GPa, though a soft crystal's error per GPa can be many times that."}, "notes": ["The slopes leave out spin–orbit coupling, which can change them.", "The remaining notes are on the crystal's structure and ground state.", "In our tests on compounds of Rh, Ir, Pd, Pt or Au with oxygen or a halogen, the gap in r²SCAN was typically 30 to 50% narrower than HSE06's, which may itself be too wide.", "With spin–orbit coupling a gap in r²SCAN is usually too narrow, so it needn't be nearer the real one than the gap without."], "values": {"gap_slope_with_pressure_meV_per_GPa": -42.1, "gap_slope_with_log_volume_eV": 2.24, "least_direct_gap_slope_with_log_volume_eV": 2.06, "hydrostatic_bulk_modulus_GPa": 53.3}, "structure": {"cell": {"a": 3.995, "c": 24.857}, "sites": [["Sr", "6c", 0, 0, 0.2292], ["Au", "3a", 0, 0, 0], ["O", "6c", 0, 0, 0.0807], ["F", "3b", 0, 0, 0.5]], "relaxed_in": "r²SCAN", "starting_structure": "a guess, made by putting other elements into a structure that a learned potential had relaxed, and scaling its cell"}, "ground_state": {"method": "r²SCAN", "program": "dft", "energy_above_hull_meV_per_atom": 84, "band_gap_eV": 2.96, "band_gap_with_spin_orbit_eV": 2.8, "magnetic_order": "none"}, "notes_on_the_results": {"notes": ["With 2% less and more volume (steps of 0.02 in ln V), and the shape and atoms relaxed, the pressure changes by +1.09 and −1.04 GPa, which is a bulk modulus of 53.3 GPa. Each 1% of volume changes a by 0.11% and c by 0.79%.", "The r²SCAN gap changes by −45 meV when squeezed and by +45 meV when stretched, so dE/d ln V is 2.24 eV and dE/dP is −42.1 meV per GPa.", "The least direct gap changes by −41 meV when squeezed and by +41 meV when stretched, so its dE/d ln V is 2.06 eV and its dE/dP is −38.7 meV per GPa."]}, "run_times": {"this_property": ["r²SCAN relaxation in a fixed cell, 7 runs (6 atoms, 392 k-points): from 10 s (2 steps) to 15 s (4 steps) on 4 vCPUs (AMD EPYC), summing to 85 s.", "r²SCAN single point with band energies, 3 runs (6 atoms, 100 k-points): from 6 s (bands at 28 k-points) to 7 s (bands at 39 k-points) on 4 vCPUs (AMD EPYC), summing to 19 s.", "Together these used 6.9 vCPU-minutes."]}}